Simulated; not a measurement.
{"film": "TiSi2", "face": "C54-TiSi₂(131)", "precursor": "TiCl4", "co_reactants": ["SiH3N(CH3)2"], "about": "A calculated cycle of thermal atomic layer deposition (ALD), in growth on one face of the film itself, so it says nothing of nucleation on another material. Its values are calculated, and use a measurement only where they say so. The precursor and the process may never have been tried, and volatility wasn't calculated. * marks an adsorbed species, (g) a gas and (s) a solid. Formulas show which atoms are joined, and no multiple bonds.", "caveat": "In rev-vdW-DF2's tests of this slab with Cl, CO and an adatom, a finer k-mesh than the energies' moved an energy of adsorption by up to 0.01 eV (0.8%), a wider cell (where the site was the same) by 0.008 eV (0.5%), and more held layers by 0.01 eV (0.7%), where the percentages are of those energies' mean size. By rev-vdW-DF2's static energies this ending would take up more Si even at the film's Si-poor limit, so a lone fragment here binds to a face that would probably be partly covered. The film is taken to be this form of the crystal, though it may grow in another, or be amorphous.", "series": ["Thermal ALD on C54-TiSi₂(131) with SiH3N(CH3)2, in which the metal's precursor changes", "Thermal ALD on C54-TiSi₂(131) from TiCl4, in which the co-reactant changes", "Thermal ALD from TiCl4 and SiH3N(CH3)2, in which the film or its face changes"], "conditions": "TiCl4 at 10 Pa for 2 s, then SiH3N(CH3)2 at 100 Pa for 10 s, each followed by 5 s in vacuum.", "method": {"slab": "The slab was cut from the crystal at rev-vdW-DF2's lattice (a = 4.805, b = 8.267, c = 8.541 Å), and is 7.5 Å thick, with its lowest 50% of atoms held and Si and Ti outermost. In rev-vdW-DF2 its surface energy is 10% above that of the lowest face that was tried, (111), at chemical potentials midway between those of the film's equilibria with its two neighbouring solids.", "dft": "Plane-wave PAW DFT in our DFT code. Each adsorbed fragment and each step was calculated alone on a slab about 11 to 14 Å wide. Learned potentials proposed poses and paths, and rev-vdW-DF2 gave the structures and the adsorbates' harmonic vibrations. r²SCAN+rVV10, optB88-vdW and RPBE are single points on those. optB88-vdW is close kin to rev-vdW-DF2, so their agreement shows little. RPBE has no dispersion, and can leave a molecule unbound on those structures, which acts as a false barrier to its landing, so its kinetics means little for bulky precursors.", "network": "The steps were listed by rule: the loss of each ligand, the scissions of small fragments, chosen transfers of H and of ligands, and the ways to volatile products. A step outside that list may be faster. A metal complex or silane that any of our cycles doses is taken only in the pose in which it lands, even where a step makes it on the face. Some have a form that is lower by 0.2 to about 2 eV, so such a step can be far too slow. A larger ligand breaks down only by the one or two routes that a rough search with the learned potential PET-MAD found easiest, and takes H in one order. That choice matters: for one Ru precursor, adding other cycles' carbon fragments cut the growth 7 to 600 times, and the precursor's own deposition thousands of times.", "rates": "Harmonic transition-state theory, on the adsorbates' own modes less a saddle's lowest, with those under 50 cm⁻¹ raised to that, and ideal gases with their full entropy. There's no tunnelling, and equivalent paths count once. Diffusion and a molecule's landing in its adsorbed state are assumed to have no barrier. An atom joins or leaves a solid, with no barrier, as a bare adatom. On a flat face a lone one usually lies well above the solid, so the last ligand may leave more easily at a real step or island. A metal atom can also do so with one of the face's O, as at a kink, and in a further run with one halogen. Either can give etching, which may or may not be real. Where DFT's layers of a compound film's own elements, or of Al or Zn, gather into islands, atoms also pass straight between those and the solids, which can speed etching as well as growth, though a step's values are a lone adatom's. Other atoms first have to leave theirs.", "simulation": "Our own mean-field rate equations, with 15 sites a nm² and nothing fitted to measurements, ran from the clean face for up to 100 cycles. Residues can go on building up for thousands, so even a growth that isn't marked as still changing may later fall, or stop. By-products never return, one with a metal, Si or B but no C or H leaves no faster than its vapour pressure in that functional allows (where it isn't also a reactant, and the calculated solids and 100 Pa of O2 can make it up; RPBE's is often many powers of ten above the others', and can give false etching), and the face keeps its structure. In a cycle, residues stay on top and block the face, and a solid that their chemical potentials favour is only noted. The precursor was also run by itself, on the steps that all its cycles on this face share, and once more with its metal's carbides, nitrides, oxides and phosphides free to grow and one atomic layer of the film within reach. Any carbon of its own can also become graphite, with no barrier, in a third such run, and in no other. In those three its own O, and its N except on a nitride, are crowded as its other fragments are. No other solid has a surface of its own, so the model can miss the growth of an oxide that ends a real window. The cycles ended sooner only where they repeated exactly, or were very slow to integrate. Any others are marked as still changing if their deposit varied by over 5% plus 0.005 atoms a nm² in the last 30, unless they swing. A swing's mean can depend on the time steps. The metal and each calculated compound of the film's two elements can grow, with no barrier to nucleation or to mixing, though a bare metal atom reaches a compound only through its pure solid, and one atomic layer of the earlier film can react in each cycle, or in the whole of a reactant's run by itself. Many windows rest on that depth. Si or B that nothing takes up stays adsorbed, so its dose limits itself by assumption. Bare foreign adatoms that are under 1e-20 a site name no solid, unless the face also holds islands of them, or bare carbon chains.", "crowding": "A fragment's binding weakens as in DFT's layers of it, or of one with the same two or more atoms other than H, and steeply beyond the densest, which a small cell can make too sharp for a large ligand. Any other, and NH3, is raised by the layer's spreading pressure times its van der Waals footprint, and if it's volatile by at most its binding. Any attraction in DFT's layers is left out, unless single atoms gather into islands. A gas with a calculated vapour pressure counts as volatile above 1e-4 Pa, a sharp switch that can itself start or stop the growth. Only this cycle's own layers lend their curves, so another cycle on this face may crowd the same fragment differently. A molecule that may lie on top of the layer takes almost no room, so one that evaporates slowly can pile up past a layer. A metal complex's saddle is raised as its reactants are, and any other by the mean of its two sides. There are no hydrogen bonds between unlike species, so NH3 and H2O are hindered too much. In 5678 of our rev-vdW-DF2 calculations of a fragment or a saddle in a layer of another, made after this rule was chosen, the mean rise was 0.52 eV, and 0.80 eV by this rule, whose mean error was 0.50 eV (77% of the rises' mean size). 40% of those layers were of O, CO, Cl or F, and 75% on pure metals. A full layer can jam, since a step's products need their whole size in it, which can give a false lack of growth. Growth can be very sensitive to those sizes: making one residue 7% smaller cut one cycle's a hundredfold, and giving fragments that differ only in H their own sizes, in place of one, moved some onsets by over 200 K, in several functionals alike. The model also assumes that H crowds only H, that bare metal atoms crowd only each other, that a co-reactant's own O, N, halogen, Si, B, Al or Zn species crowd only each other (but for O beside a halide or oxide precursor), and that all the rest crowd each other. In DFT's layers those groups do crowd each other. The assumption stands in for a real layer's defects and for reactions on top of it, so the groups' amounts can add up to more than a real face holds. One further run has a single group. Where a layer was calculated in two cells, and its lone fragment binds more strongly in the wider one than in the narrower, that gain is left out, as is any smaller repulsion."}, "checks_against_measurements": ["This model missed our pass mark against published processes (70% of each outcome right, and temperatures within 50 K, better than guessing their median and 75% in order). So did an earlier version, whose cases guided its changes. It ran at its own doses, on flat faces, and is fitted to no case, but wasn't built blind to any. Growth counted, self-limited or not, at any temperature that the paper tried, unless one foreign solid stayed favoured. The figures are rev-vdW-DF2's. Its new cases are too few for a pass. Of 6 processes that grew the metal, it grew it in 3, but all of those are just old cases with one more dose. In 6 that grew an oxide or a nitride, it grew no metal, but nothing else either. For 7 precursors, its temperatures of decomposition were a mean 219 K from the published ones (42% of the absolute temperature; +162 K with its sign), or 120 K (23%; +40 K) if their carbon can become graphite, against 85 K for guessing their median. Many of the published ones are only upper bounds, and one is disputed. On the old cases, which are no test of the changes, it grew the metal in 19 of the 24 that did (RPBE in 4, and rev-vdW-DF2 in 2 if every adsorbate crowds every other), and wrongly in 3 of the 11 that didn't. It was off by 78 K (16%; +58 K) in 18 lowest reported temperatures of growth, against 47 K for guessing, and by 267 K (50%; +255 K) in 8 of decomposition, or 126 K (24%; +37 K) with graphite, against 86 K. Temperatures outside 50 to 650 °C count as those ends, and without graphite 9 of the 15 precursors didn't decompose below 650 °C. Most of the processes that grew the metal burn the ligands of Ru, Rh or Ir, and none confirms the model's growth from a chloride, or of a silicide or an aluminide.", "The model also missed our pass mark on published processes for Co, Cu, Ni, Pt, W and four nitrides, with no silicide or aluminide among them. They were listed beforehand, but the model was then changed after runs on closely related cycles, and a few weren't calculated. In rev-vdW-DF2 it grew the metal in 13 of 15 that did (7 if every adsorbate crowds every other, and 4 in RPBE), though two of those were only a Cu precursor's own decomposition. The count stayed at 13 until more of nitrogen's steps were added, which made it 14, but that came after these results had been seen, so the gain is no test. It grew the metal in just 2 of 12 more that had been set aside as poorer tests. It grew a conducting nitride in 2 of 10 that did, and only from 450 °C. Of 28 that gave an oxide, another nitride or nothing, it wrongly grew the conductor in 11 (4 with that crowding), and nothing in 14. With O₂ or O₃ as the only co-reactant, all 12 processes of Co, Cu, Ni and W really gave oxides, but it gave the metal in 7. It was off by a mean 122 K (23% of the absolute temperature; +89 K with its sign) in 11 lowest reported temperatures of growth, most of all on the nitrides, against 79 K for guessing their median. In 11 temperatures of decomposition, many only bounds and none on Cu or Ni, it was off by 264 K (51%; +264 K), or 135 K (26%; +84 K) with graphite, against 66 K. Those figures count as 650 °C the 2 that didn't grow below that, and the 7 that didn't decompose (1 with graphite).", "Against the tabulated enthalpies of 26 whole reactions of 12 precursors (halides, carbonyls and RuO₄), for each molecule of precursor, the mean absolute error was 1.57 eV (47% of the mean size) in rev-vdW-DF2, 1.59 (47%) in r²SCAN+rVV10, 1.94 (57%) in optB88-vdW and 1.76 (52%) in RPBE. Every one was too far uphill in every method, so the methods' spread doesn't show this error. VASP repeated three of them in all but RPBE, and was a further 0.05 to 0.36 eV uphill (2% to 13% of the error). In rev-vdW-DF2, 93 differences between them of over 0.3 eV (5.1 on average) were 15% off, and 95% had the right sign. So rev-vdW-DF2 missed our pass mark (0.5 eV and 15%). For 3 that burn two precursors' ligands, the mean absolute error was 5.53 eV (8.9% of the mean size) in rev-vdW-DF2, 4.46 (7.1%) in r²SCAN+rVV10, 5.67 (9.1%) in optB88-vdW and 4.88 (7.8%) in RPBE. So rev-vdW-DF2 missed our pass mark (the same).", "Against 15 barriers of small molecules on Ru, Rh, Ir and NiAl, derived from measurements (three are those of functionals that match molecular beams, one of them RPBE), the mean absolute error was 0.41 eV (46% of the mean size) in rev-vdW-DF2, 0.50 (55%) in r²SCAN+rVV10, 0.35 (39%) in optB88-vdW and 0.16 (18%) in RPBE. On average rev-vdW-DF2 put the 7 from the gas 0.56 eV (77%) too low, the 5 splittings on the surface 0.29 eV (31%) too low and the 3 recombinations 0.28 eV (22%) too high. In rev-vdW-DF2, 29 differences between them of over 0.2 eV (0.87 on average) were 58% off, and 86% had the right sign. So rev-vdW-DF2 missed our pass mark (0.2 eV and 25%, with differences under 50% off and 85% right in sign). RPBE met it. Trends between faces are barely tested. No measured case had a halogen, a precursor or a large ligand, or was on Mo or a silicide.", "Against 9 binding energies of H, O and small molecules on Ru, Rh and Ir, derived from measurements, the mean absolute error was 0.33 eV (29% of the mean size) in rev-vdW-DF2, 0.49 (43%) in r²SCAN+rVV10, 0.33 (29%) in optB88-vdW and 0.29 (25%) in RPBE. In rev-vdW-DF2, all of them were too strong. RPBE's error is mostly that of NH₃ and two alkanes, which it binds too weakly or not at all. In rev-vdW-DF2, 7 differences between them of over 0.2 eV (0.61 on average) were 25% off, and 100% had the right sign. So rev-vdW-DF2 missed our pass mark (0.2 eV and 25%, with differences under 50% off and 85% right in sign). Trends between faces are barely tested. No measured case had a halogen, a precursor or a large ligand, or was on Mo or a compound."], "this_network": {"fragments": 71, "steps": {"with a saddle": 106, "with no saddle on their lowest proposed path": 2, "with an estimated top": 3, "dropped, since a fragment of theirs falls apart by itself": 3, "left out for want of a value": 1}, "layers": 17, "left_out": ["SiCl* + H* → HCl* + Si*"]}, "how_steps_are_given": "Each functional's list is the reaction energy and the barrier (electronic, in eV), and log10 of the rate constant per second at 200, 300 and 400 °C. All are for the bare face, and count from reactants that lie apart, so crowding changes them. A rate is the constant times each reactant's coverage, and a landing's is for one site at its dose's pressure. The bonds and the prefactor are rev-vdW-DF2's, and the prefactor goes with the electronic barrier at 300 °C. The lists of fastest steps rank only scissions, chosen transfers and desorption, and not additions or most other reverse steps, which may be faster.", "cycle": {"simulation": "rev-vdW-DF2's at 400 °C", "outcome": "no growth of TiSi2, with solid C favoured", "route": "A closed route for one unit of film, which doesn't run at any useful rate. It's pieced together from the commonest steps in any of that simulation's cycles, with a preference for taking up a co-reactant and for ordinary by-products.", "net": {"reaction": "TiCl4(g) + 5/2 SiH3N(CH3)2(g) → TiSi2(s) + 5/2 CH3NCH2(g) + 1/2 SiCl2(g) + 7/2 H2(g) + 3 HCl(g)", "electronic energy, and free energy at 200, 300 and 400 °C with each gas at 1 bar, in eV": {"rev-vdW-DF2": [6.33, 2.15, 1.41, 0.65], "r²SCAN+rVV10": [7.14, 2.96, 2.22, 1.46], "optB88-vdW": [6.92, 2.74, 2.0, 1.24], "RPBE": [6.03, 1.85, 1.1, 0.35]}, "agreement": "The functionals agree on the sign at 300 °C, where they differ by up to 1.12 eV, or 67% of its mean size.", "by_other_methods": {"about": "Enthalpy at 298 K, partly from measurement. The gases and the solid's free atoms are in each method, in Gaussians, with rev-vdW-DF2's vibrations. The atoms condense by their elements' measured enthalpies of sublimation (CRC Handbook, 2000), and a compound forms from its elements in rev-vdW-DF2. It has no spin–orbit coupling, whose lowering of a heavy atom would put deposition further downhill. No rate or simulation uses it. Against the tabulated enthalpies of 12 reductions of gaseous halides and oxides by H₂, the mean absolute error was 0.46 eV (20% of the mean size) in ωB97M-V, 0.55 (23%) in ωB97M(2) and 0.35 (15%) in CCSD(T). So ωB97M-V missed our pass mark (0.5 eV and 15%). On the 26 reactions by which the slabs' methods were checked, the mean absolute error was 0.72 eV (21% of the mean size) in ωB97M-V, 0.85 (25%) in ωB97M(2) and 0.32 (9.4%) in CCSD(T). On the 3 that burn ligands, the mean absolute error was 1.68 eV (2.7% of the mean size) in ωB97M-V, 1.68 (2.7%) in ωB97M(2) and 0.32 (2.1%) in CCSD(T) (on the 1 that gave a value). No scored case had Rh or Ir.", "enthalpy_at_25_°C_eV": {"CCSD(T)": 5.35, "ωB97M-V": 5.15, "ωB97M(2)": 5.56}}}, "doses": [{"dose": "TiCl4", "sum": "TiCl4(g) + 1/2 Si* → TiCl3* + 1/2 SiCl2(g)", "steps": [{"step": "TiCl4(g) → TiCl4*", "rev-vdW-DF2": [-3.29, 0.0, 3.8, 3.7, 3.7], "r²SCAN+rVV10": [-3.49, 0.0, 3.8, 3.7, 3.7], "optB88-vdW": [-3.26, 0.0, 3.8, 3.7, 3.7], "RPBE": [-1.53, 0.0, 3.8, 3.7, 3.7]}, {"step": "TiCl4* → TiCl3* + Cl*, with no saddle by assumption", "note": "Many starts of TiCl4* fell apart as they relaxed on the learned potential PET-MAD, so the simulation lets it split and rejoin with no saddle, beside any path that has one. DFT didn't test that.", "reaction_energy_eV": {"rev-vdW-DF2": -1.0, "r²SCAN+rVV10": -1.05, "optB88-vdW": -1.11, "RPBE": -1.45}}, {"step": "Cl* + Si* → SiCl*", "times": "1/2", "rev-vdW-DF2": [1.02, 1.03, 1.0, 3.0, 4.3], "r²SCAN+rVV10": [0.97, 0.98, 1.5, 3.3, 4.6], "optB88-vdW": [1.07, 1.07, 0.5, 2.6, 4.0], "RPBE": [0.91, 0.93, 2.1, 3.8, 5.1], "bonds_at_the_saddle": "Si–Cl 2.11 Å", "log10_prefactor": 12.0}, {"step": "SiCl* + Cl* → SiCl2*", "times": "1/2", "rev-vdW-DF2": [0.21, 0.23, 9.3, 9.7, 10.0], "r²SCAN+rVV10": [0.21, 0.23, 9.2, 9.7, 10.0], "optB88-vdW": [0.27, 0.27, 8.8, 9.3, 9.7], "RPBE": [0.42, 0.43, 7.2, 8.0, 8.5], "bonds_at_the_saddle": "Si–Cl 2.56 Å", "log10_prefactor": 11.7}, {"step": "SiCl2* → SiCl2(g)", "times": "1/2", "rev-vdW-DF2": [3.43, 3.43, -18.3, -12.2, -7.9], "r²SCAN+rVV10": [3.86, 3.86, -23.0, -16.0, -11.1], "optB88-vdW": [3.34, 3.34, -17.4, -11.4, -7.2], "RPBE": [2.53, 2.53, -8.8, -4.3, -1.1], "log10_prefactor": 18.0}]}, {"dose": "SiH3N(CH3)2", "sum": "TiCl3* + 5/2 SiH3N(CH3)2(g) → TiSi2(s) + 5/2 CH3NCH2(g) + 7/2 H2(g) + 3 HCl(g) + 1/2 Si*", "steps": [{"step": "SiH3N(CH3)2(g) → SiH3N(CH3)2*", "times": "5/2", "rev-vdW-DF2": [-1.84, 0.0, 5.0, 4.9, 4.9], "r²SCAN+rVV10": [-1.94, 0.0, 5.0, 4.9, 4.9], "optB88-vdW": [-1.78, 0.0, 5.0, 4.9, 4.9], "RPBE": [-0.63, 0.0, 5.0, 4.9, 4.2]}, {"step": "SiH3N(CH3)2* → SiH2N(CH3)2* + H*", "times": "5/2", "rev-vdW-DF2": [-0.66, 0.0, 13.0, 13.1, 13.1], "r²SCAN+rVV10": [-0.73, 0.01, 13.0, 13.1, 13.1], "optB88-vdW": [-0.63, 0.01, 13.0, 13.1, 13.1], "RPBE": [-0.65, 0.0, 13.0, 13.1, 13.1], "bonds_at_the_saddle": "Si–H 1.87 Å", "log10_prefactor": 13.1}, {"step": "SiH2N(CH3)2* → N(CH3)2* + SiH2*", "times": "5/2", "rev-vdW-DF2": [0.05, 0.29, 10.5, 11.0, 11.3], "r²SCAN+rVV10": [0.09, 0.33, 10.0, 10.6, 11.0], "optB88-vdW": [0.03, 0.3, 10.4, 10.9, 11.3], "RPBE": [-0.1, 0.25, 10.9, 11.3, 11.6], "bonds_at_the_saddle": "N–Si 2.43 Å", "log10_prefactor": 13.5}, {"step": "TiCl3* → TiCl2* + Cl*", "rev-vdW-DF2": [-0.17, 0.72, 4.7, 6.1, 7.0], "r²SCAN+rVV10": [-0.11, 0.82, 3.7, 5.2, 6.3], "optB88-vdW": [-0.17, 0.77, 4.2, 5.6, 6.6], "RPBE": [-0.16, 0.88, 3.0, 4.7, 5.8], "bonds_at_the_saddle": "Ti–Cl 3.29 Å", "log10_prefactor": 12.4}, {"step": "N(CH3)2* → CH3NCH2* + H*", "times": "5/2", "rev-vdW-DF2": [-0.03, 1.08, 1.3, 3.1, 4.3], "r²SCAN+rVV10": [-0.08, 1.05, 1.7, 3.4, 4.6], "optB88-vdW": [0.04, 1.2, 0.1, 2.1, 3.4], "RPBE": [0.3, 1.47, -2.8, -0.4, 1.4], "bonds_at_the_saddle": "C–H 1.64 Å", "log10_prefactor": 12.6}, {"step": "CH3NCH2* → CH3NCH2(g)", "times": "5/2", "rev-vdW-DF2": [2.22, 2.22, -4.5, -0.5, 2.2], "r²SCAN+rVV10": [2.39, 2.39, -6.3, -2.0, 0.9], "optB88-vdW": [2.22, 2.22, -4.5, -0.5, 2.2], "RPBE": [1.25, 1.25, 5.9, 8.0, 9.5], "log10_prefactor": 19.0}, {"step": "TiCl2* → TiCl* + Cl*", "rev-vdW-DF2": [0.85, 1.15, 0.5, 2.7, 4.2], "r²SCAN+rVV10": [0.92, 1.27, -0.7, 1.6, 3.3], "optB88-vdW": [0.84, 1.16, 0.4, 2.6, 4.1], "RPBE": [0.79, 1.19, 0.1, 2.3, 3.9], "bonds_at_the_saddle": "Ti–Cl 3.40 Å", "log10_prefactor": 12.8}, {"step": "TiCl* → Ti* + Cl*", "rev-vdW-DF2": [0.63, 0.82, 3.6, 5.2, 6.2], "r²SCAN+rVV10": [0.68, 0.88, 3.0, 4.7, 5.8], "optB88-vdW": [0.6, 0.81, 3.7, 5.2, 6.3], "RPBE": [0.62, 0.87, 3.2, 4.8, 5.9], "bonds_at_the_saddle": "Ti–Cl 5.00 Å", "log10_prefactor": 12.4}, {"step": "SiH2* → SiH* + H*", "times": "5/2", "rev-vdW-DF2": [0.02, 0.31, 10.5, 11.0, 11.4], "r²SCAN+rVV10": [0.13, 0.35, 10.1, 10.7, 11.1], "optB88-vdW": [0.03, 0.34, 10.2, 10.7, 11.2], "RPBE": [0.09, 0.32, 10.4, 10.9, 11.3], "bonds_at_the_saddle": "Si–H 2.15 Å", "log10_prefactor": 13.7}, {"step": "SiH* → Si* + H*", "times": "5/2", "rev-vdW-DF2": [-0.06, 0.19, 11.5, 11.9, 12.1], "r²SCAN+rVV10": [-0.04, 0.22, 11.2, 11.6, 11.8], "optB88-vdW": [-0.04, 0.22, 11.2, 11.6, 11.8], "RPBE": [-0.04, 0.19, 11.6, 11.9, 12.1], "bonds_at_the_saddle": "Si–H 1.98 Å", "log10_prefactor": 13.5}, {"step": "Cl* + H* → HCl(g)", "times": "3", "note": "No minimum was found for HCl*, whose pieces stand for it.", "rev-vdW-DF2": [2.25, 2.25, -8.7, -4.5, -1.7], "r²SCAN+rVV10": [2.33, 2.33, -9.5, -5.2, -2.3], "optB88-vdW": [2.33, 2.33, -9.5, -5.2, -2.2], "RPBE": [1.76, 1.76, -3.4, -0.2, 2.0], "log10_prefactor": 15.3}, {"step": "2 H* → H2*", "times": "7/2", "rev-vdW-DF2": [0.09, 0.53, 7.7, 8.7, 9.4], "r²SCAN+rVV10": [0.08, 0.51, 8.0, 8.9, 9.5], "optB88-vdW": [0.07, 0.58, 7.2, 8.2, 9.0], "RPBE": [0.02, 0.5, 8.0, 8.9, 9.6], "bonds_at_the_saddle": "H–H 1.12 Å", "log10_prefactor": 13.3}, {"step": "H2* → H2(g)", "times": "7/2", "rev-vdW-DF2": [0.39, 0.39, 10.4, 10.9, 11.3], "r²SCAN+rVV10": [0.43, 0.43, 9.9, 10.5, 11.0], "optB88-vdW": [0.38, 0.38, 10.4, 11.0, 11.3], "RPBE": [0.17, 0.17, 12.7, 12.8, 12.9], "log10_prefactor": 14.3}, {"step": "Ti* → Ti(s)", "reaction_energy_eV": {"rev-vdW-DF2": -0.28, "r²SCAN+rVV10": -0.21, "optB88-vdW": -0.27, "RPBE": -0.27}}, {"step": "1/2 Ti(s) + Si* → 1/2 TiSi2(s)", "times": "2", "reaction_energy_eV": {"rev-vdW-DF2": -0.21, "r²SCAN+rVV10": -0.22, "optB88-vdW": -0.13, "RPBE": -0.18}}]}]}, "competing_reactions": {"fastest_steps_of_each_reactant_and_ligand": {"TiCl4*": [{"step": "TiCl4* → TiCl3* + Cl*, with no saddle by assumption", "values": "as above"}, {"step": "TiCl4* → TiCl3* + Cl*", "rev-vdW-DF2": [-1.0, 0.14, 11.3, 11.6, 11.7], "r²SCAN+rVV10": [-1.05, 0.19, 10.7, 11.1, 11.3], "optB88-vdW": [-1.11, 0.08, 11.8, 12.0, 12.1], "RPBE": [-1.45, 0.0, 13.0, 13.1, 13.1], "bonds_at_the_saddle": "Ti–Cl 3.65 Å", "log10_prefactor": 12.8}, {"step": "TiCl4* + Si* → TiCl3* + SiCl*", "rev-vdW-DF2": [0.02, 0.92, 3.0, 4.7, 5.9], "r²SCAN+rVV10": [-0.09, 1.03, 1.8, 3.8, 5.1], "optB88-vdW": [-0.05, 0.89, 3.3, 5.0, 6.2], "RPBE": [-0.54, 0.73, 5.1, 6.4, 7.4], "bonds_at_the_saddle": "Ti–Cl 3.41 Å, Cl–Si 2.55 Å", "log10_prefactor": 12.8}, {"step": "TiCl4* → TiCl4(g)", "rev-vdW-DF2": [3.29, 3.29, -16.9, -11.0, -6.9], "r²SCAN+rVV10": [3.49, 3.49, -19.1, -12.8, -8.4], "optB88-vdW": [3.26, 3.26, -16.6, -10.7, -6.6], "RPBE": [1.53, 1.53, 1.8, 4.4, 6.3], "log10_prefactor": 17.9}], "SiH3N(CH3)2*": [{"step": "SiH3N(CH3)2* → SiH2N(CH3)2* + H*", "values": "as above"}, {"step": "SiH3N(CH3)2* → N(CH3)2* + SiH3*", "rev-vdW-DF2": [-0.54, 0.11, 11.7, 11.9, 12.1], "r²SCAN+rVV10": [-0.56, 0.13, 11.5, 11.7, 11.9], "optB88-vdW": [-0.54, 0.06, 12.3, 12.4, 12.5], "RPBE": [-0.73, 0.08, 12.0, 12.2, 12.3], "bonds_at_the_saddle": "N–Si 2.18 Å", "log10_prefactor": 12.9}, {"step": "SiH3N(CH3)2* → SiH3N(CH3)2(g)", "rev-vdW-DF2": [1.84, 1.84, -0.9, 2.4, 4.7], "r²SCAN+rVV10": [1.94, 1.94, -2.0, 1.5, 4.0], "optB88-vdW": [1.78, 1.78, -0.2, 3.0, 5.2], "RPBE": [0.63, 0.63, 12.0, 13.1, 13.1], "log10_prefactor": 18.6}]}, "the_precursor_alone": {"about": "One dose and purge of the precursor on the clean face at 400 °C, in rev-vdW-DF2's simulation.", "gases_given_off_less_taken_up_per_nm2": {"TiCl4(g)": -7.8, "TiCl3(g)": 5.0, "SiCl2(g)": 0.12}, "left_on_each_nm2": {"SiCl2*": 3.3, "TiCl3*": 3.0, "Si*": 1.6, "Cl*": 0.064}, "doubt": "For its gases to leave at 400 °C, the model's crowding has to weaken their binding: TiCl3's by at least 1.8 eV. On a real face they may stay, or react in another way.", "one_of_its_routes": "1/2 TiSi2(s) + TiCl4(g) → 1/2 TiSi(s) + TiCl3(g) + 1/2 SiCl2*", "steps": [{"step": "TiCl4(g) → TiCl4*", "values": "as above"}, {"step": "TiCl4* → TiCl3* + Cl*, with no saddle by assumption", "values": "as above"}, {"step": "TiCl3* → TiCl3(g)", "rev-vdW-DF2": [4.41, 4.41, -28.2, -20.2, -14.6], "r²SCAN+rVV10": [4.48, 4.48, -29.0, -20.9, -15.2], "optB88-vdW": [4.41, 4.41, -28.2, -20.2, -14.7], "RPBE": [3.15, 3.15, -14.9, -9.2, -5.3], "log10_prefactor": 18.5}, {"step": "TiSi2(s) → TiSi(s) + Si*", "times": "1/2", "reaction_energy_eV": {"rev-vdW-DF2": -0.51, "r²SCAN+rVV10": -0.6, "optB88-vdW": -0.61, "RPBE": -0.53}}, {"step": "Cl* + Si* → SiCl*", "times": "1/2", "values": "as above"}, {"step": "SiCl* + Cl* → SiCl2*", "times": "1/2", "values": "as above"}]}, "by_thermodynamics": {"about": "Each reactant's most favourable overall reaction by itself or with the film, whatever its rate, among the calculated solids and this network's gases, by rev-vdW-DF2's free energy at 300 °C.", "TiCl4": "none", "SiH3N(CH3)2": {"reaction": "TiSi2(s) + SiH3N(CH3)2(g) → 2 SiC(s) + TiN(s) + Si(s) + 9/2 H2(g)", "electronic energy, and free energy at 200, 300 and 400 °C with each gas at 1 bar, in eV": {"rev-vdW-DF2": [-2.28, -4.56, -4.89, -5.23], "r²SCAN+rVV10": [-2.39, -4.68, -5.0, -5.34], "optB88-vdW": [-2.63, -4.92, -5.25, -5.58], "RPBE": [-0.94, -3.23, -3.56, -3.9]}, "agreement": "The functionals agree on the sign at 300 °C, where they differ by up to 1.69 eV, or 36% of its mean size."}}, "decomposition_in_the_gas": {"method": "Single points in Gaussian bases in our DFT code, on PBE0-D3(BJ) structures, for the single steps that a search with the learned potential OrbMol-v2 found likeliest. Saddles have transition-state theory's rates, and bonds that break without one a ceiling, from rejoining at every collision. The rates are for 10 Pa of the vapour in 100 Pa of N2, and are forward ones alone, so less is lost where the products rejoin. Surfaces, chains and routes of several steps aren't counted, and can be far faster. Against 5 measured rates of silanes' and aluminium alkyls' eliminations at high pressure, the rates were off by a mean factor of 18.1 in ωB97M-V, 19.8 in PBE0-D3(BJ) and 86.0 in r²SCAN-D4. As free-energy barriers, in ωB97M-V, 8 differences between them of over 0.2 eV (0.68 on average) were 29% off, and 100% had the right sign. So ωB97M-V missed our pass mark (tenfold, with differences under 50% off and 85% right in sign). No transition metal's rate was checked, nor the slowing at low pressure. These rates aren't in the simulation.", "TiCl4": {"fastest_at_400_°C": "TiCl4 → TiCl3 + Cl", "log10 of a ceiling on the calculated channels' forward rate per second at 200, 300 and 400 °C": {"ωB97M-V": [-22.1, -15.8, -11.4], "PBE0-D3(BJ)": [-23.9, -17.2, -12.6], "r²SCAN-D4": [-27.6, -20.2, -15.1], "ωB97M(2)": [-24.8, -17.9, -13.2], "CCSD(T)": [-24.4, -17.6, -13.0]}}, "SiH3N(CH3)2": {"fastest_at_400_°C": "SiH3N(CH3)2 → SiHN(CH3)2 + H2", "log10 of the calculated channels' forward rate per second at 200, 300 and 400 °C": {"ωB97M-V": [-14.8, -9.8, -6.3], "PBE0-D3(BJ)": [-13.4, -8.7, -5.3], "r²SCAN-D4": [-12.9, -8.3, -4.9], "ωB97M(2)": [-15.8, -10.6, -7.0], "CCSD(T)": [-15.0, -10.0, -6.5]}}}}, "simulated_growth": {"about": "Simulated every 25 °C. Growth is the metal's atoms a nm² in the last cycle, and counts from 0.15. It's unlimited, as in chemical vapour deposition, if it's over 30 or if a dose of the precursor by itself still deposits over a quarter as much after 200 to 1,900 s of it, on the shared steps, which lack any traps or routes that this cycle's add. That deposit may then still be changing, by tenfold or more. What one reactant deposits otherwise is named at about that share, and etching is a net loss of the metal. Such rates assume an endless supply of gas. Self-limited growth needn't be saturated, since the cycle may clear the residues that stop a reactant by itself. A window is where growth is self-limited, the metal's share of the deposit is within 9 at.% of the film's, the precursor doesn't go on depositing with its residues, and no foreign solid is named. One is named only if it's favoured at the end of every dose (in unlimited growth, of the precursor's), among the elements and the incomplete set of compounds, nearly all binary, that were calculated. The face also has to hold over one atom a nm² of each of its foreign elements, even if only in whole ligands, so a solid may be favoured within a window too. Of several, the one that gains most for each of its atoms is named, though another may be more stable. All four functionals put every checked deposition from a halide, a carbonyl or RuO4 too far uphill, by about half of its enthalpy's mean size, so a lack of growth, or etching, may be false even where they agree.", "doubt": "Near or below the simulated amounts of Si*, DFT's layers rebuild the face or react, so their saturation is unsure, and a real face may go on reacting. Whether rev-vdW-DF2 has a window rests on which adsorbates are assumed to crowd each other.", "rev-vdW-DF2": {"outcomes": {"50 to 250 °C": "no growth of TiSi2, with solid SiC favoured", "275 °C": "no growth of TiSi2, with solid Si3N4 favoured", "300 to 500 °C": "no growth of TiSi2, with solid C favoured", "525 to 650 °C": "etching, with solid C favoured; a dose converts or removes nearly all of the main solid within reach, so the amounts may depend on that assumed depth"}, "°C": [100, 150, 200, 250, 300, 350, 400], "Ti in a cycle": [0, 0, 0, 0, 0, 0, 0], "Si in a cycle": [0, 0, 0, 0, 0, 0, 0], "Ti from the precursor alone": [0, 0, 0, 0, 0, -0.06, "etches all within reach"], "at_400_°C_where_the_cycles_give_no_growth": {"left_on_each_nm2": {"Si*": 14, "C2*": 8.1, "N*": 1.1}, "most_limiting_step": "TiCl* → Ti* + Cl*, in the dose and purge of TiCl4. Its barrier on the bare face is 0.82 eV. Made ten times faster both ways, it raises the growth a few cycles later from 3.2e-07 to 7.7e-07, the most of 51 tried that pile up no residue. Over the last 20 of 200 more cycles the mean growth is 7.7e-07 with that haste, and 3.1e-07 without. It makes a bare adatom, which real growth may not need."}}, "r²SCAN+rVV10": {"outcomes": {"50 to 400 °C": "no growth of TiSi2, with solid SiC favoured", "425 to 475 °C": "no growth of TiSi2, with solid C favoured", "500 °C": "no growth of TiSi2, with solid C favoured; a dose converts or removes nearly all of the main solid within reach, so the amounts may depend on that assumed depth", "525 to 650 °C": "etching, with solid C favoured; a dose converts or removes nearly all of the main solid within reach, so the amounts may depend on that assumed depth"}, "°C": [100, 150, 200, 250, 300, 350, 400], "Ti in a cycle": [0, 0, 0, 0, 0, 0, 0], "Si in a cycle": [0, 0, 0, 0, 0, 0, 0], "Ti from the precursor alone": [0, 0, 0, 0, 0, -0.014, "etches all within reach"], "still_changing_in_the_last_cycle": "500 to 525 °C", "at_400_°C_where_the_cycles_give_no_growth": {"left_on_each_nm2": {"Si*": 12, "C2*": 8.1, "N*": 1.5}}}, "optB88-vdW": {"outcomes": {"50 to 275 °C": "no growth of TiSi2, with solid SiC favoured", "300 to 375 °C": "no growth of TiSi2, with solid C favoured", "400 °C": "no growth of TiSi2, with solid SiC favoured", "425 to 450 °C": "no growth of TiSi2, with solid C favoured", "475 to 650 °C": "etching, with solid C favoured; a dose converts or removes nearly all of the main solid within reach, so the amounts may depend on that assumed depth"}, "°C": [100, 150, 200, 250, 300, 350, 400], "Ti in a cycle": [0, 0, 0, 0, 0, 0, 0], "Si in a cycle": [0, 0, 0, 0, 0, 0, 0], "Ti from the precursor alone": [0, 0, 0, 0, 0, -0.11, "etches all within reach"], "at_400_°C_where_the_cycles_give_no_growth": {"left_on_each_nm2": {"Si*": 13, "C2*": 8.1, "N*": 1.2}}}, "RPBE": {"outcomes": {"50 to 75 °C": "no growth of TiSi2", "100 to 125 °C": "no growth of TiSi2, with solid SiC favoured", "150 to 325 °C": "no growth of TiSi2", "400 to 650 °C": "etching, with solid C favoured; a dose converts or removes nearly all of the main solid within reach, so the amounts may depend on that assumed depth"}, "°C": [100, 150, 200, 250, 300, 350, 400], "Ti in a cycle": [0, 0, 0, 0, 0, 0.18, -0.26], "Si in a cycle": [0, 0, 0, 0, 0, 0.35, -0.53], "Ti from the precursor alone": [0, 0, 0, -0.01, "etches all within reach", "etches all within reach", "etches all within reach"], "at_325_°C_where_the_cycles_give_no_growth": {"left_on_each_nm2": {"Si*": 14, "TiCl3*": 1.9, "TiCl2*": 0.69, "Cl*": 0.44}, "most_limiting_step": "TiCl* → Ti* + Cl*, in the dose and purge of SiH3N(CH3)2. Its barrier on the bare face is 0.87 eV. Made ten times faster both ways, it raises the growth a few cycles later from 0.018 to 0.12, the most of 24 tried that pile up no residue. Over the last 20 of 200 more cycles the mean growth is 0.12 with that haste, and 0.018 without. It makes a bare adatom, which real growth may not need."}}, "rev-vdW-DF2, if a metal atom can join or leave the film with one halogen, as at a kink": {"50 to 250 °C": "no growth of TiSi2, with solid SiC favoured", "275 °C": "no growth of TiSi2, with solid Si3N4 favoured", "300 to 500 °C": "no growth of TiSi2, with solid C favoured", "525 to 650 °C": "etching, with solid C favoured; a dose converts or removes nearly all of the main solid within reach, so the amounts may depend on that assumed depth"}}, "one_simulated_cycle": {"about": "Cycle 100 of rev-vdW-DF2's simulation at 400 °C, on each nm². Only the largest amounts are given.", "doses": [{"dose": "TiCl4", "gases_given_off_less_taken_up": {"TiCl4(g)": -4.2, "TiCl3(g)": 4.2, "SiCl2(g)": 1.7}, "left_after_its_purge": {"Si*": 11, "C2*": 8.1, "N*": 1.1, "SiCl2*": 0.38}, "change_in_solids": {"TiSi2(s)": -0.021}}, {"dose": "SiH3N(CH3)2", "gases_given_off_less_taken_up": {"H2(g)": 4.0, "SiH3N(CH3)2(g)": -2.0, "CH3NCH2(g)": 1.9, "SiCl2(g)": 0.33, "HCl(g)": 0.11, "HN(CH3)2(g)": 0.064, "HCN(g)": 0.034}, "left_after_its_purge": {"Si*": 14, "C2*": 8.1, "N*": 1.1}, "change_in_solids": {"TiSi2(s)": 0.021}}]}, "simulated_window_up_to_400_°C": {"rev-vdW-DF2": "none", "r²SCAN+rVV10": "none", "optB88-vdW": "none", "RPBE": "350 to 375 °C", "agreement": "The functionals disagree on whether there is one.", "rev-vdW-DF2, if every adsorbate crowds every other": "400 °C", "rev-vdW-DF2, if the steps whose tops weren't found have no barrier": "none", "rev-vdW-DF2, if a metal atom can join or leave the film with one halogen, as at a kink": "none"}}